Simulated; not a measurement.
{"formula": "La2ZrNi9", "space_group": "R-3m", "property": "plasma frequency and Fermi velocity", "method": {"name": "r²SCAN", "program": "The DFT code and BoltzTraP2 26.3.1", "known_error": "In our tests on 28 metals, its plasma frequencies missed the measured ones by 13% in the median and were mostly too high, most of all in the magnets Fe and FeSn, at 1.7 and 2.6 times the measured."}, "notes": ["BoltzTraP2 interpolated the bands from 396 irreducible k-points. The sums over the Fermi surface are at 300 K, without spin–orbit coupling. The plasma frequency is Drude's, unscreened. All electrons are taken to have one mean free path λ, which isn't calculated. Correlations that make electrons heavier are left out."], "values": {"plasma_frequency_eV": 2.45, "rms_fermi_velocity_1e5_m_per_s": 2.17, "resistivity_times_mean_free_path_1e-16_ohm_m2": 19.0, "lowest_plasma_frequency_eV": 2.43, "highest_plasma_frequency_eV": 2.47, "resistivity_times_mean_free_path_along_best_axis_1e-16_ohm_m2": 18.7, "resistivity_times_mean_free_path_along_worst_axis_1e-16_ohm_m2": 19.6}, "structure": {"cell": {"a": 4.864, "c": 25.154}, "sites": [["La", "6c", 0, 0, 0.1363], ["Zr", "3a", 0, 0, 0], ["Ni", "3b", 0, 0, 0.5], ["Ni", "6c", 0, 0, 0.3329], ["Ni", "18h", 0.166, 0.834, 0.4108]], "relaxed_in": "r²SCAN", "starting_structure": "a calculated one from the Alexandria database"}, "ground_state": {"method": "r²SCAN", "program": "dft", "energy_above_hull_meV_per_atom": 73, "magnetic_order": "none"}, "notes_on_the_results": {"notes": ["The plasma frequency is 2.43 eV in the ab plane and 2.47 along c, with a root mean square of 2.45. On their own k-mesh, these sums have 0.69 states per eV and atom at the Fermi level.", "The resistivity times λ is 18.7 × 10⁻¹⁶ Ω m² in the ab plane and 19.6 along c, with a harmonic mean of 19.0."]}, "run_times": {"this_property": ["r²SCAN single point with band energies (12 atoms, 256 k-points, bands at 58 k-points): 30 s on 4 vCPUs (Intel Xeon).", "r²SCAN single point with band energies, 4 runs (12 atoms, 256 k-points): from 19 s (bands at 132 k-points) to 45 s (bands at 320 k-points) on 16 vCPUs (Intel Xeon), summing to 2.0 min.", "BoltzTraP2, band interpolation and Boltzmann transport, 3 runs (12 atoms, 12 bands): from 3 s (58 irreducible k-points) to 4 s (396 irreducible k-points) on 4 vCPUs (AMD EPYC), summing to 11 s.", "Together these used 35 vCPU-minutes."]}}